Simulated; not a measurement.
{"formula": "SmRu2Ge2", "space_group": "I4/mmm", "property": "plasma frequency and Fermi velocity", "method": {"name": "r²SCAN", "program": "Our DFT code and BoltzTraP2 26.3.1", "known_error": "In our tests on 28 metals, its plasma frequencies missed the measured ones by 13% in the median and were mostly too high, most of all in the magnets Fe and FeSn, at 1.7 and 2.6 times the measured."}, "notes": ["BoltzTraP2 interpolated the bands from 210 irreducible k-points. The sums over the Fermi surface are at 300 K, without spin–orbit coupling. The plasma frequency is Drude's, unscreened. All electrons are taken to have one mean free path λ, which isn't calculated. Correlations that make electrons heavier are left out.", "The remaining notes are on the crystal's structure and ground state.", "Sm is calculated as trivalent, with its 4f electrons held in the core, so their moment and levels are left out. Its PAW file is pslibrary's, regenerated with an added f projector that was set by agreement with VASP."], "structure": {"cell": {"a": 4.259, "c": 9.913}, "sites": [["Sm", "2a", 0, 0, 0], ["Ru", "4d", 0, 0.5, 0.25], ["Ge", "4e", 0, 0, 0.3675]], "relaxed_in": "r²SCAN", "starting_structure": "a measured one from the Crystallography Open Database"}, "values": {"plasma_frequency_eV": 4.47, "rms_fermi_velocity_1e5_m_per_s": 5.77, "resistivity_times_mean_free_path_1e-16_ohm_m2": 15.0, "lowest_plasma_frequency_eV": 3.74, "highest_plasma_frequency_eV": 5.66, "resistivity_times_mean_free_path_along_best_axis_1e-16_ohm_m2": 10.0, "resistivity_times_mean_free_path_along_worst_axis_1e-16_ohm_m2": 19.9}, "ground_state": {"method": "r²SCAN", "program": "our DFT code", "energy_above_hull_meV_per_atom": 0, "magnetic_order_without_4f_moments": "none"}, "notes_on_the_results": {"notes": ["The plasma frequency is 3.74 eV in the ab plane and 5.66 along c, with a root mean square of 4.47.", "The resistivity times λ is 19.9 × 10⁻¹⁶ Ω m² in the ab plane and 10.0 along c, with a harmonic mean of 15.0."]}, "run_times": {"this_property": ["Our DFT code, r²SCAN single point with band energies, 3 runs (5 atoms, 512 k-points): from 8 s (bands at 89 k-points) to 14 s (bands at 320 k-points) on 4 vCPUs (AMD EPYC), summing to 34 s.", "BoltzTraP2, band interpolation and Boltzmann transport, 2 runs (5 atoms, 5 bands): 7 s (210 irreducible k-points) and 8 s (89 irreducible k-points) on 4 vCPUs (Intel Xeon).", "Together these used 3.3 vCPU-minutes."]}}